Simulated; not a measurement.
{"formula": "Sr4Sb2O", "space_group": "I4/mmm", "property": "electronic permittivity and Born charges", "method": {"name": "HSE06 perturbation theory, with the ions held, on the structure from r²SCAN+rVV10", "program": "dft", "known_error": "In our tests of HSE06 on 19 crystals without moments, the electronic permittivity was typically 2% from the measured one, and at worst 35% too low."}, "notes": ["The indices and the reflectance, at normal incidence, hold well below the gap and above the vibrations, and the polarisability is by Clausius and Mossotti's relation. A single permittivity is a mean over directions, and the single index and the reflectance follow from the mean electronic permittivity. The principal indices are listed lowest first, and the birefringence is their spread.", "Tensors have x along a and y in the plane of a and b, and a Born tensor is that of the atom at its site's listed position, with a row for each direction of the field. An element's sites are numbered in the structure's order.", "The structure's stability wasn't tested in HSE06.", "The values leave out spin–orbit coupling.", "The remaining notes are on the crystal's structure and ground state.", "The gap in r²SCAN+rVV10 is typically 20 to 30% too narrow, by our tests.", "With spin–orbit coupling a gap in r²SCAN+rVV10 is usually too narrow, so it needn't be nearer the real one than the gap without."], "caution": "Some of these results are doubtful; see the notes after them.", "structure": {"cell": {"a": 4.957, "c": 17.209}, "sites": [["Sr", "4c", 0, 0.5, 0], ["Sr", "4e", 0, 0, 0.1681], ["Sb", "4e", 0, 0, 0.362], ["O", "2a", 0, 0, 0]], "relaxed_in": "r²SCAN+rVV10", "starting_structure": "a calculated one from the Materials Project"}, "values": {"electronic_permittivity": 7.03, "refractive_index": 2.65, "principal_refractive_indices": [2.592, 2.68, 2.68], "birefringence": 0.088, "reflectance_below_the_gap": 0.204, "electronic_polarisability_Å3_per_formula_unit": 33.7, "electronic_permittivity_tensor": [[7.18, 0, 0], [0, 7.18, 0], [0, 0, 6.72]], "born_charges_e": [{"site": "Sr1", "mean": 2.29, "tensor": [[2.62, 0, 0], [0, 2.06, 0], [0, 0, 2.18]]}, {"site": "Sr2", "mean": 2.37, "tensor": [[2.45, 0, 0], [0, 2.45, 0], [0, 0, 2.22]]}, {"site": "Sb", "mean": -3.1, "tensor": [[-3.13, 0, 0], [0, -3.13, 0], [0, 0, -3.04]]}, {"site": "O", "mean": -3.11, "tensor": [[-3.31, 0, 0], [0, -3.31, 0], [0, 0, -2.71]]}]}, "ground_state": {"method": "r²SCAN+rVV10", "program": "dft", "energy_above_hull_meV_per_atom": 0, "magnetic_order": "none"}, "notes_on_the_results": {"notes": ["Those differ slightly, which adds to the error of any difference between the runs, and can by itself fail a check.", "The field's k-mesh was a little too coarse. So HSE06's response is corrected by two thirds of the change that r²SCAN shows from that mesh to a converged one, since HSE06's electronic permittivity changed by about that share in our tests. Uncorrected, the mean electronic permittivity is 6.82.", "Where the gap without exact exchange is narrow or closed, as it is here, HSE06's electronic permittivity can be far off."]}, "run_times": {"this_property": ["HSE06 single point (7 atoms, 36 k-points): 9 s on 16 vCPUs (Intel Xeon).", "HSE06 DFPT permittivity and Born charges with their ground state (7 atoms, 36 k-points): 6.3 min on 16 vCPUs (Intel Xeon).", "r²SCAN DFPT permittivity and Born charges with their ground state (7 atoms, 36 k-points): 91 s on 4 vCPUs (Intel Xeon).", "r²SCAN DFPT permittivity and Born charges with their ground state (7 atoms, 100 k-points, further k-points of its own for the field's response): 16 s on 16 vCPUs (AMD EPYC).", "Together these used 1.9 vCPU-hours."]}}